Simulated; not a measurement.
{"formula": "W2CoB2", "space_group": "Immm", "property": "surface energy and work function", "of": {"face": "(0 0 1)", "termination": "half a plane of CoB2, with W at 1.42 Å beneath it as cut"}, "method": {"name": "r²SCAN on a slab", "program": "dft", "known_error": "In our r²SCAN tests, work functions were 0.2 eV too low on average and up to 0.7 (37 faces of 16 crystals), and five elements' mean surface energies within 21% of measurement; compounds' are untested."}, "notes": ["The slab has no spin, so any moment that Co would take up at the face is left out.", "The surface stress is rough: in our test on one face of a metal, it went from 0.8 to 1.9 N/m with the mesh and the thickness.", "The cut leaves half of one plane on each side, and a face that ends in a whole plane can have very different values.", "The cut breaks 41.7 W–B (2.33 to 2.50 Å), 27.8 W–Co (2.64 to 2.68 Å), 7.0 B–B (1.88 Å) and 7.0 W–W (2.84 Å) bonds per nm², for the two new faces together.", "The slab is bare and stoichiometric. A learned potential (PET-OMat) chose its cut and starting positions, from which r²SCAN relaxed it. A reconstruction may have been missed, and no other thickness was tried.", "The values leave out spin–orbit coupling."], "structure": {"cell": {"a": 3.167, "b": 4.54, "c": 7.067}, "sites": [["W", "4i", 0, 0, 0.2988], ["Co", "2b", 0, 0.5, 0.5], ["B", "4g", 0, 0.2931, 0]], "relaxed_in": "r²SCAN", "starting_structure": "a measured one from the Crystallography Open Database", "slab": {"atoms": 40, "thickness_A": 14.1, "surface_cell": {"a": 3.17, "b": 9.08, "gamma": 90.0}}}, "values": {"surface_energy_J_per_m2": 3.79, "work_function_eV": 5.25, "tensile_surface_stress_averaged_over_directions_N_per_m": 3.8, "outer_atoms_move_out_from_slab_middle_A": {"B": -0.25, "Co": -0.04}}, "ground_state": {"method": "r²SCAN", "program": "dft", "energy_above_hull_meV_per_atom": 0, "magnetic_order": "none"}, "notes_on_the_results": {"notes": ["Another cut of this face gives 3.87 J/m², as the mean of its two sides."]}, "run_times": {"this_property": ["The learned potential PET-OMat, first guess at the structure, which DFT may not use (5 atoms): 7 s on 4 vCPUs (Intel Xeon).", "The learned potential PET-OMat, screening and relaxations of candidate slabs, 3 runs (at most 112 atoms): from 38 s (1 face) to 2.0 min (12 faces) on 16 vCPUs (AMD EPYC), summing to 3.3 min.", "r²SCAN relaxation in a fixed cell, 5 runs (cell with vacuum): from 22 s (20 atoms, 96 k-points, 5 steps) to 54 s (20 atoms, 144 k-points, 6 steps) on 16 vCPUs (AMD EPYC), summing to 3.4 min.", "r²SCAN single point, 8 runs: from 20 s (5 atoms, 5,508 k-points) to 56 s (40 atoms, 117 k-points, cell with vacuum) on 16 vCPUs (AMD EPYC), summing to 5.3 min.", "r²SCAN single point, 2 runs (5 atoms): 41 s (4,030 k-points) and 41 s (4,104 k-points) on 4 vCPUs (AMD EPYC).", "Together these used 3.3 vCPU-hours.", "These runs were for 5 cuts of its faces together."]}}